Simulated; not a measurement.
{"formula": "Ba(O2)2", "space_group": "P2_1/c", "property": "dielectric response", "method": {"name": "r²SCAN finite displacements for the vibrations and the Born charges, by forces and Berry phases, and HSE06 perturbation theory for the electronic permittivity, at 0 K, in its magnetic order", "program": "dft", "known_error": "In our tests of this method on magnetic insulators in which HSE06 gave a value, most of them with a U, the electronic permittivity was typically 5% from the measured one (12 crystals, whose mean errors reached 10%), and the static one typically 7% (15, many measured at room temperature, whose mean errors reached 21%)."}, "notes": ["Perturbation theory here doesn't take r²SCAN with spin, so the electronic permittivity is HSE06's, on the same structure.", "The indices and the reflectance, at normal incidence, hold well below the gap and above the vibrations, and the polarisability is by Clausius and Mossotti's relation. A single permittivity is a mean over directions, and the single index and the reflectance follow from the mean electronic permittivity. The principal indices are listed lowest first, and the birefringence is their spread.", "Tensors have x along a and y in the plane of a and b, and a Born tensor is that of the atom at its site's listed position, with a row for each direction of the field. An element's sites are numbered in the structure's order.", "The listed frequencies are harmonic, at Γ and transverse, with each degenerate set given once. Stability away from Γ wasn't calculated.", "The remaining notes are on the crystal's structure and ground state.", "Where the moments lie on non-metals, the gap in r²SCAN can be far narrower than a hybrid functional's.", "r²SCAN can choose the wrong magnetic order, or give one to a crystal that really has none."], "caution": "Some of these results are doubtful; see the notes after them.", "values": {"static_permittivity": 7.71, "electronic_permittivity": 2.61, "ionic_permittivity": 5.09, "refractive_index": 1.62, "principal_refractive_indices": [1.551, 1.568, 1.724], "birefringence": 0.173, "reflectance_below_the_gap": 0.055, "electronic_polarisability_Å3_per_formula_unit": 7.08, "static_permittivity_tensor": [[8.5, 0, -0.15], [0, 6.15, 0], [-0.15, 0, 8.47]], "electronic_permittivity_tensor": [[2.77, 0, -0.27], [0, 2.46, 0], [-0.27, 0, 2.61]], "born_charges_e": [{"site": "Ba", "mean": 2.76, "tensor": [[3.01, 0.37, 0.1], [0.15, 2.57, -0.54], [0.16, -0.24, 2.7]]}, {"site": "O1", "mean": -0.65, "tensor": [[-0.43, 0.08, -0.05], [-0.01, -1.11, -0.24], [-0.02, -0.27, -0.4]]}, {"site": "O2", "mean": -0.63, "tensor": [[-0.7, -0.07, -0.1], [-0.27, -0.33, 0.08], [0.02, -0.12, -0.86]]}, {"site": "O3", "mean": -0.72, "tensor": [[-0.83, -0.26, 0.04], [-0.11, -0.67, 0.3], [0.04, 0.2, -0.65]]}, {"site": "O4", "mean": -0.77, "tensor": [[-1.06, 0.03, 0], [0.23, -0.47, -0.33], [-0.2, -0.24, -0.79]]}], "infrared_active_frequencies_cm-1": [58, 65, 72, 90, 99, 102, 108, 112, 118, 135, 137, 147, 154, 160, 162, 189, 195, 219, 227, 246, 264, 271, 281, 1186, 1197, 1199, 1216], "permittivity_that_each_adds": [0.0, 0.97, 0.01, 0.07, 0.29, 0.05, 0.09, 0.22, 0.11, 0.1, 0.94, 0.27, 0.0, 0.75, 0.01, 0.47, 0.24, 0.11, 0.1, 0.11, 0.1, 0.05, 0.02, 0.0, 0.0, 0.0, 0.0], "other_optical_frequencies_cm-1": [35, 41, 65, 72, 79, 83, 95, 106, 115, 122, 130, 137, 142, 146, 155, 156, 185, 189, 190, 209, 210, 214, 247, 253, 271, 288, 1189, 1189, 1205, 1234], "highest_polar_longitudinal_frequency_cm-1": 1216}, "structure": {"cell": {"a": 4.229, "b": 10.236, "c": 8.099, "beta": 104.63}, "sites": [["Ba", "4e", 0.1848, 0.1618, 0.3193], ["O", "4e", 0.1315, 0.0728, 0.7303], ["O", "4e", 0.2267, 0.7081, 0.5076], ["O", "4e", 0.2945, 0.0129, 0.6326], ["O", "4e", 0.4209, 0.7122, 0.4024]], "relaxed_in": "r²SCAN", "starting_structure": "a calculated one from the Alexandria database"}, "ground_state": {"method": "r²SCAN", "program": "dft", "energy_above_hull_meV_per_atom": 57, "magnetic_order": "ferromagnetic", "kind_of_order_is_decided_in_this_method": false}, "notes_on_the_results": {"notes": ["Of the 5.09 that the ions add to the mean permittivity, 0.97 comes from the vibration at 65 cm⁻¹ (kinetic energy 89% O and 11% Ba), 0.94 from that at 137 cm⁻¹ (83% O and 17% Ba) and 0.75 from that at 160 cm⁻¹ (88% O and 12% Ba). The polar vibrations' mean frequency, weighted by what each adds and taken over inverse squares, is 108 cm⁻¹.", "The lowest optical vibration's kinetic energy is 81% Ba and 19% O, and the highest one's 100% O.", "Where the gap without exact exchange is narrow or closed, as it is here, HSE06's electronic permittivity can be far off.", "The structure's symmetry forbids piezoelectricity.", "A comparison in PBEsol, on the crystal relaxed again, gave no result. In PBEsol the crystal has no gap, so it screens a steady field completely. That relaxation, and any run in PBEsol with phonons or Berry phases, count in this record's times, but not in its values.", "The remaining notes are on the crystal's structure and ground state.", "Started from a learned potential's guess instead, DFT relaxes the crystal into another form, with space group P2_1/c and 16.13 Å³ per atom, which is 14 meV per atom lower, and which the energy above the hull doesn't count."]}, "run_times": {"this_property": ["r²SCAN finite-difference Γ-point phonons with their ground state, 2 runs (20 atoms, spin-polarised): 22 min (108 k-points) and 55 min (432 k-points) on 16 vCPUs (AMD EPYC).", "r²SCAN single point with Berry-phase polarisation, 31 runs (20 atoms, 180 k-points, spin-polarised): 2.0 to 3.6 min each on 16 vCPUs, summing to 95 min.", "HSE06 single point (20 atoms, 36 k-points, spin-polarised): 68 s on 16 vCPUs (AMD EPYC).", "HSE06 DFPT permittivity and Born charges with their ground state (20 atoms, 36 k-points, spin-polarised): 73 min on 32 vCPUs (AMD EPYC).", "PBEsol single point (20 atoms, 36 k-points, spin-polarised): 18 s on 4 vCPUs (AMD EPYC).", "PBEsol single point (20 atoms, 270 k-points, spin-polarised): 25 s on 16 vCPUs (AMD EPYC).", "PBEsol relaxation, 2 runs (20 atoms, spin-polarised): 15 s (128 k-points, 2 steps) and 42 s (56 k-points, 17 steps) on 16 vCPUs (AMD EPYC).", "PBEsol single point with band energies, 3 runs (20 atoms, 270 k-points, spin-polarised): from 23 s (bands at 20 k-points) to 64 s (bands at 249 k-points) on 16 vCPUs, summing to 2.0 min.", "Together these used 86 vCPU-hours."]}}